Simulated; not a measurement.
{"material": "amorphous Al₀.₆Sc₀.₄O₁.₅ on 4H-SiC", "family": "amorphous insulators on GaN and silicon carbide", "design": {"channel": "4H-SiC", "host": "Al", "guest": "Sc", "share": 0.4, "nitrogen": 0}, "what": "one periodic stack of amorphous Al₀.₆Sc₀.₄O₁.₅ and 4H-SiC(0001), with two interfaces", "formula": "Al25Sc17C120H24O75Si120", "method": "Quenched from the melt with the learned potential PET-MAD, and partly relaxed in r²SCAN with the channel's inner planes held. The barriers use this stack's line-up, HSE06 edges for the channel, and dielectric-dependent PBE0 edges for the vibrating glass. The channel is two mirrored halves, whose backs are capped with hydrogen and face each other across a gap.", "check_against_measurements": {"summary": "Barriers for holes were compared with 18 photoemission values from three groups, mostly of simple oxides on GaN. A change of insulator within one group's values was 0.63 eV off, against 1.03 eV for predicting no change, but among the metal oxides alone it was hardly better than predicting no change. Barriers for electrons failed the same check (1.6 eV off, no better than no change), and oxynitrides, the interface's own dipole and the other properties are unchecked.", "properties": {"barrier for holes": {"bar": "missed, with an error in a change of 0.63 eV, where 0.5 was allowed and predicting no change gives 1.03", "least_change_taken_as_resolved": "0.65 eV"}}, "failed": {"barrier for electrons": "an error in a change of 1.63 eV, against a bar of 0.50 and 1.60 for predicting no change"}}, "known_limit": "Against 12 measured cases on GaN and SiC, ten of this method's conduction edges were within about 0.8 eV, as often high as low. MgO's was about 3 eV too low, and that of an oxide of Al and Ti 1.5 eV too high. So a change in the barrier for electrons between insulators was no better than predicting none.", "caveats": ["By our own rule, a cell is partly crystallised if its cations' strongest Bragg peak is over half a perfect crystal's. Glassy ones have 0.15 to 0.4 of it, and some lie between.", "The hybrid's gaps of these glasses can miss those of real films by about 2 eV either way. Silica's is 9.9 eV against a measured 8.9 (Afanas'ev and Stesmans, 2000), and MgO's barriers on GaN are 2.3 eV for holes and 0.1 for electrons, against a measured 1.2 and 2.8 (Supardan and colleagues, 2019)."], "against_photoemission": "This very pair wasn't compared. In the check's Al₂O₃ on 4H-SiC, the insulator's conduction edge over the channel's valence edge is 0.82 eV below one group's measured value, and the barrier for holes is 0.71 eV above one group's measured value. This design may miss by another amount.", "quench_ps": 13.8, "partly_crystallised": false, "strongest_bragg_peak_of_the_cations": 0.342, "barriers_ev": {"electrons": 1.03, "holes": 2.347}, "r2scan_gap_at_one_k_point_ev": 1.397, "largest_force_left_ev_angstrom": 0.061, "structure_from_learned_potential": {"lattice_angstrom": [[9.228, 5.328, 0.0], [-9.228, 5.328, 0.0], [0.0, 0.0, 44.621]], "sites_fractional": [["Si", 0.0006, 0.5042, 0.6179], ["Si", 0.167, 0.837, 0.6147], ["Si", 0.0008, 0.0011, 0.6135], ["Si", 0.1683, 0.3391, 0.614], ["Si", 0.3345, 0.6706, 0.6141], ["Si", 0.3352, 0.1703, 0.6129], ["Si", 0.4974, 0.5023, 0.6157], ["Si", 0.6702, 0.8369, 0.6131], ["Si", 0.4977, 0.0063, 0.6129], ["Si", 0.6637, 0.3383, 0.6172], ["Si", 0.8334, 0.6676, 0.6139], ["Si", 0.8359, 0.1712, 0.614], ["C", 0.1664, 0.6693, 0.6012], ["C", 0.3322, 0.0031, 0.5989], ["C", 0.1663, 0.1695, 0.6005], ["C", 0.3342, 0.504, 0.5998], ["C", 0.5026, 0.8391, 0.6006], ["C", 0.5002, 0.338, 0.6004], ["C", 0.6647, 0.6674, 0.6003], ["C", 0.8355, 0.0031, 0.5996], ["C", 0.6672, 0.1722, 0.6012], ["C", 0.833, 0.5003, 0.6017], ["C", 0.0004, 0.8352, 0.5997], ["C", 0.0017, 0.3388, 0.6008], ["Si", 0.1659, 0.6665, 0.5585], ["Si", 0.3329, 0.0003, 0.5573], ["Si", 0.1664, 0.167, 0.5578], ["Si", 0.3335, 0.5005, 0.5578], ["Si", 0.5004, 0.8342, 0.5578], ["Si", 0.5006, 0.3346, 0.5581], ["Si", 0.6658, 0.6662, 0.5579], ["Si", 0.8338, 0.0004, 0.5575], ["Si", 0.6668, 0.1684, 0.5583], ["Si", 0.8333, 0.4995, 0.5588], ["Si", 0.0002, 0.8335, 0.5577], ["Si", 0.0004, 0.3351, 0.5583], ["C", 0.1667, 0.5, 0.5437], ["C", 0.3333, 0.8333, 0.5437], ["C", 0.1667, 1.0, 0.5437], ["C", 0.3333, 0.3333, 0.5437], ["C", 0.5, 0.6667, 0.5437], ["C", 0.5, 0.1667, 0.5437], ["C", 0.6667, 0.5, 0.5437], ["C", 0.8333, 0.8333, 0.5437], ["C", 0.6667, 1.0, 0.5437], ["C", 0.8333, 0.3333, 0.5437], ["C", 0.0, 0.6667, 0.5437], ["C", 0.0, 0.1667, 0.5437], ["Si", 0.1667, 0.5, 0.5013], ["Si", 0.3333, 0.8333, 0.5013], ["Si", 0.1667, 1.0, 0.5013], ["Si", 0.3333, 0.3333, 0.5013], ["Si", 0.5, 0.6667, 0.5013], ["Si", 0.5, 0.1667, 0.5013], ["Si", 0.6667, 0.5, 0.5013], ["Si", 0.8333, 0.8333, 0.5013], ["Si", 0.6667, 1.0, 0.5013], ["Si", 0.8333, 0.3333, 0.5013], ["Si", 0.0, 0.6667, 0.5013], ["Si", 0.0, 0.1667, 0.5013], ["C", 0.1667, 0.6667, 0.4872], ["C", 0.3333, 0.0, 0.4872], ["C", 0.1667, 0.1667, 0.4872], ["C", 0.3333, 0.5, 0.4872], ["C", 0.5, 0.8333, 0.4872], ["C", 0.5, 0.3333, 0.4872], ["C", 0.6667, 0.6667, 0.4872], ["C", 0.8333, 0.0, 0.4872], ["C", 0.6667, 0.1667, 0.4872], ["C", 0.8333, 0.5, 0.4872], ["C", 0.0, 0.8333, 0.4872], ["C", 0.0, 0.3333, 0.4872], ["Si", 0.1667, 0.6667, 0.4449], ["Si", 0.3333, 0.0, 0.4449], ["Si", 0.1667, 0.1667, 0.4449], ["Si", 0.3333, 0.5, 0.4449], ["Si", 0.5, 0.8333, 0.4449], ["Si", 0.5, 0.3333, 0.4449], ["Si", 0.6667, 0.6667, 0.4449], ["Si", 0.8333, 0.0, 0.4449], ["Si", 0.6667, 0.1667, 0.4449], ["Si", 0.8333, 0.5, 0.4449], ["Si", 0.0, 0.8333, 0.4449], ["Si", 0.0, 0.3333, 0.4449], ["C", 1.0, 0.5, 0.4309], ["C", 0.1667, 0.8333, 0.4309], ["C", 0.0, 0.0, 0.4309], ["C", 0.1667, 0.3333, 0.4309], ["C", 0.3333, 0.6667, 0.4309], ["C", 0.3333, 0.1667, 0.4309], ["C", 0.5, 0.5, 0.4309], ["C", 0.6667, 0.8333, 0.4309], ["C", 0.5, 1.0, 0.4309], ["C", 0.6667, 0.3333, 0.4309], ["C", 0.8333, 0.6667, 0.4309], ["C", 0.8333, 0.1667, 0.4309], ["Si", 1.0, 0.5, 0.3884], ["Si", 0.1667, 0.8333, 0.3884], ["Si", 0.0, 0.0, 0.3884], ["Si", 0.1667, 0.3333, 0.3884], ["Si", 0.3333, 0.6667, 0.3884], ["Si", 0.3333, 0.1667, 0.3884], ["Si", 0.5, 0.5, 0.3884], ["Si", 0.6667, 0.8333, 0.3884], ["Si", 0.5, 1.0, 0.3884], ["Si", 0.6667, 0.3333, 0.3884], ["Si", 0.8333, 0.6667, 0.3884], ["Si", 0.8333, 0.1667, 0.3884], ["C", 0.1667, 0.6667, 0.3743], ["C", 0.3333, 0.0, 0.3743], ["C", 0.1667, 0.1667, 0.3743], ["C", 0.3333, 0.5, 0.3743], ["C", 0.5, 0.8333, 0.3743], ["C", 0.5, 0.3333, 0.3743], ["C", 0.6667, 0.6667, 0.3743], ["C", 0.8333, 0.0, 0.3743], ["C", 0.6667, 0.1667, 0.3743], ["C", 0.8333, 0.5, 0.3743], ["C", 0.0, 0.8333, 0.3743], ["C", 0.0, 0.3333, 0.3743], ["H", 0.1667, 0.6667, 0.3503], ["H", 0.3333, 0.0, 0.3503], ["H", 0.1667, 0.1667, 0.3503], ["H", 0.3333, 0.5, 0.3503], ["H", 0.5, 0.8333, 0.3503], ["H", 0.5, 0.3333, 0.3503], ["H", 0.6667, 0.6667, 0.3503], ["H", 0.8333, 0.0, 0.3503], ["H", 0.6667, 0.1667, 0.3503], ["H", 0.8333, 0.5, 0.3503], ["H", 0.0, 0.8333, 0.3503], ["H", 0.0, 0.3333, 0.3503], ["Si", 0.9988, 0.4987, 0.0005], ["Si", 0.1668, 0.8358, 0.0083], ["Si", 0.0017, 0.0018, 0.9991], ["Si", 0.1661, 0.3344, 1.0], ["Si", 0.3323, 0.6659, 0.9996], ["Si", 0.3368, 0.175, 0.9983], ["Si", 0.4964, 0.4995, 0.9983], ["Si", 0.6636, 0.8337, 0.9986], ["Si", 0.502, 0.0044, 0.9991], ["Si", 0.6691, 0.3346, 0.9991], ["Si", 0.8337, 0.6635, 0.9988], ["Si", 0.8367, 0.1717, 0.0014], ["C", 0.1669, 0.668, 0.0142], ["C", 0.3339, 0.0049, 0.0132], ["C", 0.1681, 0.1683, 0.0133], ["C", 0.3327, 0.5013, 0.0144], ["C", 0.4976, 0.8343, 0.0132], ["C", 0.5021, 0.3364, 0.0135], ["C", 0.6663, 0.667, 0.0121], ["C", 0.8331, 0.9993, 0.0134], ["C", 0.667, 0.1679, 0.0145], ["C", 0.8342, 0.4998, 0.0142], ["C", 0.9985, 0.8336, 0.0142], ["C", 0.0029, 0.3365, 0.0152], ["Si", 0.1668, 0.666, 0.0573], ["Si", 0.3344, 0.0021, 0.0569], ["Si", 0.1672, 0.1676, 0.056], ["Si", 0.3337, 0.5002, 0.0563], ["Si", 0.5002, 0.8335, 0.0559], ["Si", 0.5004, 0.3344, 0.0559], ["Si", 0.6661, 0.6662, 0.0554], ["Si", 0.833, 0.9996, 0.056], ["Si", 0.6668, 0.167, 0.0564], ["Si", 0.8327, 0.4992, 0.0563], ["Si", 0.9988, 0.8333, 0.0571], ["Si", 0.0004, 0.3337, 0.0568], ["C", 0.1667, 0.5, 0.0704], ["C", 0.3333, 0.8333, 0.0704], ["C", 0.1667, 1.0, 0.0704], ["C", 0.3333, 0.3333, 0.0704], ["C", 0.5, 0.6667, 0.0704], ["C", 0.5, 0.1667, 0.0704], ["C", 0.6667, 0.5, 0.0704], ["C", 0.8333, 0.8333, 0.0704], ["C", 0.6667, 1.0, 0.0704], ["C", 0.8333, 0.3333, 0.0704], ["C", 0.0, 0.6667, 0.0704], ["C", 0.0, 0.1667, 0.0704], ["Si", 0.1667, 0.5, 0.1129], ["Si", 0.3333, 0.8333, 0.1129], ["Si", 0.1667, 1.0, 0.1129], ["Si", 0.3333, 0.3333, 0.1129], ["Si", 0.5, 0.6667, 0.1129], ["Si", 0.5, 0.1667, 0.1129], ["Si", 0.6667, 0.5, 0.1129], ["Si", 0.8333, 0.8333, 0.1129], ["Si", 0.6667, 1.0, 0.1129], ["Si", 0.8333, 0.3333, 0.1129], ["Si", 0.0, 0.6667, 0.1129], ["Si", 0.0, 0.1667, 0.1129], ["C", 0.1667, 0.6667, 0.127], ["C", 0.3333, 0.0, 0.127], ["C", 0.1667, 0.1667, 0.127], ["C", 0.3333, 0.5, 0.127], ["C", 0.5, 0.8333, 0.127], ["C", 0.5, 0.3333, 0.127], ["C", 0.6667, 0.6667, 0.127], ["C", 0.8333, 0.0, 0.127], ["C", 0.6667, 0.1667, 0.127], ["C", 0.8333, 0.5, 0.127], ["C", 0.0, 0.8333, 0.127], ["C", 0.0, 0.3333, 0.127], ["Si", 0.1667, 0.6667, 0.1693], ["Si", 0.3333, 0.0, 0.1693], ["Si", 0.1667, 0.1667, 0.1693], ["Si", 0.3333, 0.5, 0.1693], ["Si", 0.5, 0.8333, 0.1693], ["Si", 0.5, 0.3333, 0.1693], ["Si", 0.6667, 0.6667, 0.1693], ["Si", 0.8333, 0.0, 0.1693], ["Si", 0.6667, 0.1667, 0.1693], ["Si", 0.8333, 0.5, 0.1693], ["Si", 0.0, 0.8333, 0.1693], ["Si", 0.0, 0.3333, 0.1693], ["C", 1.0, 0.5, 0.1833], ["C", 0.1667, 0.8333, 0.1833], ["C", 0.0, 0.0, 0.1833], ["C", 0.1667, 0.3333, 0.1833], ["C", 0.3333, 0.6667, 0.1833], ["C", 0.3333, 0.1667, 0.1833], ["C", 0.5, 0.5, 0.1833], ["C", 0.6667, 0.8333, 0.1833], ["C", 0.5, 1.0, 0.1833], ["C", 0.6667, 0.3333, 0.1833], ["C", 0.8333, 0.6667, 0.1833], ["C", 0.8333, 0.1667, 0.1833], ["Si", 1.0, 0.5, 0.2257], ["Si", 0.1667, 0.8333, 0.2257], ["Si", 0.0, 0.0, 0.2257], ["Si", 0.1667, 0.3333, 0.2257], ["Si", 0.3333, 0.6667, 0.2257], ["Si", 0.3333, 0.1667, 0.2257], ["Si", 0.5, 0.5, 0.2257], ["Si", 0.6667, 0.8333, 0.2257], ["Si", 0.5, 1.0, 0.2257], ["Si", 0.6667, 0.3333, 0.2257], ["Si", 0.8333, 0.6667, 0.2257], ["Si", 0.8333, 0.1667, 0.2257], ["C", 0.1667, 0.6667, 0.2398], ["C", 0.3333, 0.0, 0.2398], ["C", 0.1667, 0.1667, 0.2398], ["C", 0.3333, 0.5, 0.2398], ["C", 0.5, 0.8333, 0.2398], ["C", 0.5, 0.3333, 0.2398], ["C", 0.6667, 0.6667, 0.2398], ["C", 0.8333, 0.0, 0.2398], ["C", 0.6667, 0.1667, 0.2398], ["C", 0.8333, 0.5, 0.2398], ["C", 0.0, 0.8333, 0.2398], ["C", 0.0, 0.3333, 0.2398], ["H", 0.1667, 0.6667, 0.2638], ["H", 0.3333, 0.0, 0.2638], ["H", 0.1667, 0.1667, 0.2638], ["H", 0.3333, 0.5, 0.2638], ["H", 0.5, 0.8333, 0.2638], ["H", 0.5, 0.3333, 0.2638], ["H", 0.6667, 0.6667, 0.2638], ["H", 0.8333, 0.0, 0.2638], ["H", 0.6667, 0.1667, 0.2638], ["H", 0.8333, 0.5, 0.2638], ["H", 0.0, 0.8333, 0.2638], ["H", 0.0, 0.3333, 0.2638], ["O", 0.5948, 0.5076, 0.7196], ["O", 0.3629, 0.9867, 0.8196], ["Al", 0.8649, 0.1844, 0.6874], ["O", 0.0278, 0.8144, 0.9128], ["Sc", 0.7545, 0.0293, 0.9388], ["O", 0.2964, 0.0686, 0.7614], ["O", 0.1948, 0.3909, 0.8501], ["Al", 0.2784, 0.207, 0.7753], ["O", 0.4785, 0.6908, 0.6986], ["O", 0.6046, 0.1011, 0.8501], ["Sc", 0.478, 0.6596, 0.9325], ["O", 0.8539, 0.2549, 0.8255], ["O", 0.4082, 0.7402, 0.8968], ["O", 0.1852, 0.3467, 0.6509], ["Al", 0.1955, 0.8143, 0.8195], ["O", 0.0766, 0.4562, 0.7966], ["O", 0.1814, 0.5124, 0.7015], ["Sc", 0.4085, 0.768, 0.7342], ["O", 0.296, 0.4703, 0.9173], ["Al", 0.2646, 0.585, 0.7918], ["Al", 0.8692, 0.6873, 0.7973], ["O", 0.158, 0.7107, 0.8522], ["O", 0.1717, 0.1704, 0.8088], ["Sc", 0.9345, 0.5997, 0.9308], ["Al", 0.458, 0.9387, 0.7928], ["O", 0.8739, 0.5516, 0.8178], ["Al", 0.8826, 0.4053, 0.8027], ["O", 0.0895, 0.5416, 0.9109], ["O", 0.3198, 0.3737, 0.6995], ["Al", 0.0146, 0.5221, 0.6938], ["O", 0.6434, 0.6833, 0.9061], ["O", 0.8528, 0.6613, 0.9633], ["O", 0.952, 0.9226, 0.7498], ["O", 0.9955, 0.9935, 0.6515], ["Al", 0.8396, 0.8306, 0.6659], ["O", 0.0171, 0.5045, 0.9642], ["O", 0.8797, 0.9816, 0.9109], ["Al", 0.3195, 0.9826, 0.6717], ["O", 0.1768, 0.8527, 0.6508], ["O", 0.8548, 0.1144, 0.7577], ["Sc", 0.1765, 0.1742, 0.6772], ["O", 0.3347, 0.1633, 0.6499], ["O", 0.6452, 0.8346, 0.9617], ["O", 0.7417, 0.7457, 0.8013], ["Al", 0.3331, 0.3293, 0.9356], ["O", 0.9002, 0.0417, 0.8229], ["Al", 0.262, 0.1131, 0.8813], ["O", 0.4729, 0.4943, 0.9618], ["O", 0.3514, 0.6725, 0.6504], ["Sc", 0.7593, 0.9103, 0.7754], ["O", 0.8415, 0.1691, 0.6498], ["Sc", 0.6261, 0.4167, 0.7571], ["Sc", 0.5187, 0.3565, 0.6848], ["Al", 0.0368, 0.9806, 0.9256], ["O", 0.616, 0.9356, 0.8055], ["O", 0.0437, 0.8393, 0.8098], ["O", 0.1965, 0.1493, 0.9141], ["Sc", 0.0491, 0.2742, 0.8193], ["O", 0.6011, 0.7807, 0.7481], ["O", 0.4982, 0.0206, 0.9634], ["Al", 0.2308, 0.4181, 0.7285], ["O", 0.4809, 0.4963, 0.6529], ["O", 0.3826, 0.2312, 0.8526], ["O", 0.0068, 0.9934, 0.9634], ["Al", 0.1618, 0.4899, 0.9427], ["O", 0.8337, 0.682, 0.6498], ["O", 0.0016, 0.147, 0.7016], ["O", 0.1121, 0.9825, 0.8609], ["O", 0.8512, 0.185, 0.9655], ["Al", 0.0411, 0.9963, 0.8265], ["O", 0.3054, 0.5639, 0.7546], ["Al", 0.3271, 0.5186, 0.6727], ["O", 0.494, 0.3544, 0.9123], ["Sc", 0.2262, 0.572, 0.8786], ["O", 0.384, 0.043, 0.8859], ["O", 0.5543, 0.5278, 0.8552], ["O", 0.7557, 0.3342, 0.7725], ["Sc", 0.5472, 0.8919, 0.6754], ["O", 0.3145, 0.6494, 0.9628], ["Al", 0.9963, 0.1016, 0.7398], ["O", 0.4786, 0.003, 0.65], ["Al", 0.6238, 0.514, 0.8917], ["O", 0.6431, 0.3425, 0.6535], ["Al", 0.3932, 0.0606, 0.7309], ["O", 0.3825, 0.9081, 0.7036], ["O", 0.8297, 0.7806, 0.8574], ["Al", 0.919, 0.7481, 0.7296], ["O", 0.0027, 0.5078, 0.654], ["Sc", 0.3798, 0.3968, 0.8308], ["O", 0.4479, 0.3609, 0.7858], ["O", 0.1664, 0.2557, 0.7516], ["Al", 0.6205, 0.6826, 0.718], ["Al", 0.4529, 0.1165, 0.8482], ["O", 0.4979, 0.9881, 0.7551], ["O", 0.672, 0.9074, 0.8635], ["Al", 0.7683, 0.8431, 0.8866], ["Sc", 0.7232, 0.1909, 0.7385], ["O", 0.0051, 0.6661, 0.7118], ["O", 0.4037, 0.6005, 0.8161], ["O", 0.8079, 0.549, 0.8938], ["O", 0.6885, 0.8457, 0.6508], ["Sc", 0.9785, 0.7315, 0.8698], ["O", 0.822, 0.6274, 0.7598], ["O", 0.2861, 0.0826, 0.7004], ["O", 0.6425, 0.0903, 0.914], ["O", 0.8017, 0.7808, 0.7037], ["Sc", 0.5133, 0.949, 0.8854], ["Sc", 0.6111, 0.7187, 0.8342], ["O", 0.1687, 0.3402, 0.9631], ["O", 0.6733, 0.3337, 0.9628], ["O", 0.2875, 0.7636, 0.7908], ["O", 0.5571, 0.2407, 0.7256], ["Sc", 0.5321, 0.1893, 0.9354], ["Al", 0.7374, 0.0623, 0.8343], ["O", 0.6954, 0.0465, 0.7018], ["O", 0.8839, 0.3361, 0.7079], ["O", 0.3527, 0.1943, 0.9618]]}, "structure_after_r2scan": {"lattice_angstrom": [[9.228, 5.328, 0.0], [-9.228, 5.328, 0.0], [0.0, 0.0, 44.621]], "sites_fractional": [["Si", 0.0, 0.5001, 0.6174], ["Si", 0.1664, 0.8338, 0.6144], ["Si", 0.0001, 0.9973, 0.6132], ["Si", 0.1673, 0.3347, 0.6136], ["Si", 0.3339, 0.6667, 0.6139], ["Si", 0.336, 0.1678, 0.6129], ["Si", 0.4977, 0.4992, 0.6149], ["Si", 0.6706, 0.8337, 0.6127], ["Si", 0.4976, 0.0028, 0.613], ["Si", 0.6651, 0.3353, 0.6162], ["Si", 0.8337, 0.6647, 0.6135], ["Si", 0.8352, 0.1673, 0.6137], ["C", 0.1664, 0.6664, 0.6012], ["C", 0.3324, 0.0005, 0.5991], ["C", 0.1665, 0.1661, 0.6005], ["C", 0.3335, 0.5007, 0.5997], ["C", 0.5023, 0.8358, 0.6008], ["C", 0.5005, 0.3352, 0.6001], ["C", 0.665, 0.6646, 0.6], ["C", 0.8352, 0.0003, 0.5994], ["C", 0.6669, 0.1685, 0.601], ["C", 0.8338, 0.4982, 0.6012], ["C", 0.0004, 0.8323, 0.5994], ["C", 0.001, 0.3352, 0.6006], ["Si", 0.1659, 0.666, 0.5585], ["Si", 0.333, 0.0, 0.5573], ["Si", 0.1663, 0.1663, 0.5578], ["Si", 0.3333, 0.5, 0.5577], ["Si", 0.5005, 0.8337, 0.5578], ["Si", 0.5005, 0.334, 0.5579], ["Si", 0.6659, 0.6657, 0.5578], ["Si", 0.8338, 0.9999, 0.5574], ["Si", 0.6667, 0.1676, 0.5582], ["Si", 0.8335, 0.4992, 0.5586], ["Si", 0.0002, 0.833, 0.5576], ["Si", 0.0003, 0.3344, 0.5582], ["C", 0.1667, 0.5, 0.5437], ["C", 0.3333, 0.8333, 0.5437], ["C", 0.1667, 1.0, 0.5437], ["C", 0.3333, 0.3333, 0.5437], ["C", 0.5, 0.6667, 0.5437], ["C", 0.5, 0.1667, 0.5437], ["C", 0.6667, 0.5, 0.5437], ["C", 0.8333, 0.8333, 0.5437], ["C", 0.6667, 1.0, 0.5437], ["C", 0.8333, 0.3333, 0.5437], ["C", 0.0, 0.6667, 0.5437], ["C", 0.0, 0.1667, 0.5437], ["Si", 0.1667, 0.5, 0.5013], ["Si", 0.3333, 0.8333, 0.5013], ["Si", 0.1667, 1.0, 0.5013], ["Si", 0.3333, 0.3333, 0.5013], ["Si", 0.5, 0.6667, 0.5013], ["Si", 0.5, 0.1667, 0.5013], ["Si", 0.6667, 0.5, 0.5013], ["Si", 0.8333, 0.8333, 0.5013], ["Si", 0.6667, 1.0, 0.5013], ["Si", 0.8333, 0.3333, 0.5013], ["Si", 0.0, 0.6667, 0.5013], ["Si", 0.0, 0.1667, 0.5013], ["C", 0.1667, 0.6667, 0.4872], ["C", 0.3333, 0.0, 0.4872], ["C", 0.1667, 0.1667, 0.4872], ["C", 0.3333, 0.5, 0.4872], ["C", 0.5, 0.8333, 0.4872], ["C", 0.5, 0.3333, 0.4872], ["C", 0.6667, 0.6667, 0.4872], ["C", 0.8333, 0.0, 0.4872], ["C", 0.6667, 0.1667, 0.4872], ["C", 0.8333, 0.5, 0.4872], ["C", 0.0, 0.8333, 0.4872], ["C", 0.0, 0.3333, 0.4872], ["Si", 0.1667, 0.6667, 0.4449], ["Si", 0.3333, 0.0, 0.4449], ["Si", 0.1667, 0.1667, 0.4449], ["Si", 0.3333, 0.5, 0.4449], ["Si", 0.5, 0.8333, 0.4449], ["Si", 0.5, 0.3333, 0.4449], ["Si", 0.6667, 0.6667, 0.4449], ["Si", 0.8333, 0.0, 0.4449], ["Si", 0.6667, 0.1667, 0.4449], ["Si", 0.8333, 0.5, 0.4449], ["Si", 0.0, 0.8333, 0.4449], ["Si", 0.0, 0.3333, 0.4449], ["C", 1.0, 0.5, 0.4309], ["C", 0.1667, 0.8333, 0.4309], ["C", 0.0, 0.0, 0.4309], ["C", 0.1667, 0.3333, 0.4309], ["C", 0.3333, 0.6667, 0.4309], ["C", 0.3333, 0.1667, 0.4309], ["C", 0.5, 0.5, 0.4309], ["C", 0.6667, 0.8333, 0.4309], ["C", 0.5, 1.0, 0.4309], ["C", 0.6667, 0.3333, 0.4309], ["C", 0.8333, 0.6667, 0.4309], ["C", 0.8333, 0.1667, 0.4309], ["Si", 1.0, 0.5, 0.3884], ["Si", 0.1667, 0.8333, 0.3884], ["Si", 0.0, 0.0, 0.3884], ["Si", 0.1667, 0.3333, 0.3884], ["Si", 0.3333, 0.6667, 0.3884], ["Si", 0.3333, 0.1667, 0.3884], ["Si", 0.5, 0.5, 0.3884], ["Si", 0.6667, 0.8333, 0.3884], ["Si", 0.5, 1.0, 0.3884], ["Si", 0.6667, 0.3333, 0.3884], ["Si", 0.8333, 0.6667, 0.3884], ["Si", 0.8333, 0.1667, 0.3884], ["C", 0.1667, 0.6667, 0.3743], ["C", 0.3333, 0.0, 0.3743], ["C", 0.1667, 0.1667, 0.3743], ["C", 0.3333, 0.5, 0.3743], ["C", 0.5, 0.8333, 0.3743], ["C", 0.5, 0.3333, 0.3743], ["C", 0.6667, 0.6667, 0.3743], ["C", 0.8333, 0.0, 0.3743], ["C", 0.6667, 0.1667, 0.3743], ["C", 0.8333, 0.5, 0.3743], ["C", 0.0, 0.8333, 0.3743], ["C", 0.0, 0.3333, 0.3743], ["H", 0.1667, 0.6667, 0.3503], ["H", 0.3333, 0.0, 0.3503], ["H", 0.1667, 0.1667, 0.3503], ["H", 0.3333, 0.5, 0.3503], ["H", 0.5, 0.8333, 0.3503], ["H", 0.5, 0.3333, 0.3503], ["H", 0.6667, 0.6667, 0.3503], ["H", 0.8333, 0.0, 0.3503], ["H", 0.6667, 0.1667, 0.3503], ["H", 0.8333, 0.5, 0.3503], ["H", 0.0, 0.8333, 0.3503], ["H", 0.0, 0.3333, 0.3503], ["Si", 0.9988, 0.4965, 0.0014], ["Si", 0.166, 0.8336, 0.0079], ["Si", 0.9997, 0.9998, 0.9989], ["Si", 0.1647, 0.3316, 0.0002], ["Si", 0.3316, 0.6632, 0.9996], ["Si", 0.3358, 0.1717, 0.9986], ["Si", 0.4954, 0.4961, 0.9986], ["Si", 0.6625, 0.831, 0.9989], ["Si", 0.4989, 0.0013, 0.9993], ["Si", 0.6688, 0.3324, 0.9986], ["Si", 0.8316, 0.6616, 0.9993], ["Si", 0.8353, 0.1697, 0.0011], ["C", 0.1668, 0.6664, 0.0144], ["C", 0.3323, 0.0024, 0.0138], ["C", 0.1666, 0.1655, 0.0132], ["C", 0.3318, 0.4986, 0.0144], ["C", 0.4969, 0.8322, 0.0131], ["C", 0.502, 0.334, 0.0135], ["C", 0.6647, 0.6648, 0.0125], ["C", 0.8319, 0.9976, 0.0133], ["C", 0.6658, 0.1658, 0.0142], ["C", 0.8332, 0.4979, 0.0142], ["C", 0.9977, 0.8322, 0.0139], ["C", 0.0015, 0.3336, 0.0154], ["Si", 0.1669, 0.6661, 0.0574], ["Si", 0.3337, 0.0014, 0.057], ["Si", 0.1668, 0.1669, 0.0559], ["Si", 0.3335, 0.4998, 0.0562], ["Si", 0.4999, 0.833, 0.0558], ["Si", 0.5005, 0.3339, 0.0558], ["Si", 0.6657, 0.6657, 0.0555], ["Si", 0.8328, 0.9994, 0.0559], ["Si", 0.6666, 0.1666, 0.0561], ["Si", 0.8323, 0.4985, 0.0563], ["Si", 0.999, 0.8332, 0.057], ["Si", 0.0, 0.3331, 0.0569], ["C", 0.1667, 0.5, 0.0704], ["C", 0.3333, 0.8333, 0.0704], ["C", 0.1667, 1.0, 0.0704], ["C", 0.3333, 0.3333, 0.0704], ["C", 0.5, 0.6667, 0.0704], ["C", 0.5, 0.1667, 0.0704], ["C", 0.6667, 0.5, 0.0704], ["C", 0.8333, 0.8333, 0.0704], ["C", 0.6667, 1.0, 0.0704], ["C", 0.8333, 0.3333, 0.0704], ["C", 0.0, 0.6667, 0.0704], ["C", 0.0, 0.1667, 0.0704], ["Si", 0.1667, 0.5, 0.1129], ["Si", 0.3333, 0.8333, 0.1129], ["Si", 0.1667, 1.0, 0.1129], ["Si", 0.3333, 0.3333, 0.1129], ["Si", 0.5, 0.6667, 0.1129], ["Si", 0.5, 0.1667, 0.1129], ["Si", 0.6667, 0.5, 0.1129], ["Si", 0.8333, 0.8333, 0.1129], ["Si", 0.6667, 1.0, 0.1129], ["Si", 0.8333, 0.3333, 0.1129], ["Si", 0.0, 0.6667, 0.1129], ["Si", 0.0, 0.1667, 0.1129], ["C", 0.1667, 0.6667, 0.127], ["C", 0.3333, 0.0, 0.127], ["C", 0.1667, 0.1667, 0.127], ["C", 0.3333, 0.5, 0.127], ["C", 0.5, 0.8333, 0.127], ["C", 0.5, 0.3333, 0.127], ["C", 0.6667, 0.6667, 0.127], ["C", 0.8333, 0.0, 0.127], ["C", 0.6667, 0.1667, 0.127], ["C", 0.8333, 0.5, 0.127], ["C", 0.0, 0.8333, 0.127], ["C", 0.0, 0.3333, 0.127], ["Si", 0.1667, 0.6667, 0.1693], ["Si", 0.3333, 0.0, 0.1693], ["Si", 0.1667, 0.1667, 0.1693], ["Si", 0.3333, 0.5, 0.1693], ["Si", 0.5, 0.8333, 0.1693], ["Si", 0.5, 0.3333, 0.1693], ["Si", 0.6667, 0.6667, 0.1693], ["Si", 0.8333, 0.0, 0.1693], ["Si", 0.6667, 0.1667, 0.1693], ["Si", 0.8333, 0.5, 0.1693], ["Si", 0.0, 0.8333, 0.1693], ["Si", 0.0, 0.3333, 0.1693], ["C", 1.0, 0.5, 0.1833], ["C", 0.1667, 0.8333, 0.1833], ["C", 0.0, 0.0, 0.1833], ["C", 0.1667, 0.3333, 0.1833], ["C", 0.3333, 0.6667, 0.1833], ["C", 0.3333, 0.1667, 0.1833], ["C", 0.5, 0.5, 0.1833], ["C", 0.6667, 0.8333, 0.1833], ["C", 0.5, 1.0, 0.1833], ["C", 0.6667, 0.3333, 0.1833], ["C", 0.8333, 0.6667, 0.1833], ["C", 0.8333, 0.1667, 0.1833], ["Si", 1.0, 0.5, 0.2257], ["Si", 0.1667, 0.8333, 0.2257], ["Si", 0.0, 0.0, 0.2257], ["Si", 0.1667, 0.3333, 0.2257], ["Si", 0.3333, 0.6667, 0.2257], ["Si", 0.3333, 0.1667, 0.2257], ["Si", 0.5, 0.5, 0.2257], ["Si", 0.6667, 0.8333, 0.2257], ["Si", 0.5, 1.0, 0.2257], ["Si", 0.6667, 0.3333, 0.2257], ["Si", 0.8333, 0.6667, 0.2257], ["Si", 0.8333, 0.1667, 0.2257], ["C", 0.1667, 0.6667, 0.2398], ["C", 0.3333, 0.0, 0.2398], ["C", 0.1667, 0.1667, 0.2398], ["C", 0.3333, 0.5, 0.2398], ["C", 0.5, 0.8333, 0.2398], ["C", 0.5, 0.3333, 0.2398], ["C", 0.6667, 0.6667, 0.2398], ["C", 0.8333, 0.0, 0.2398], ["C", 0.6667, 0.1667, 0.2398], ["C", 0.8333, 0.5, 0.2398], ["C", 0.0, 0.8333, 0.2398], ["C", 0.0, 0.3333, 0.2398], ["H", 0.1667, 0.6667, 0.2638], ["H", 0.3333, 0.0, 0.2638], ["H", 0.1667, 0.1667, 0.2638], ["H", 0.3333, 0.5, 0.2638], ["H", 0.5, 0.8333, 0.2638], ["H", 0.5, 0.3333, 0.2638], ["H", 0.6667, 0.6667, 0.2638], ["H", 0.8333, 0.0, 0.2638], ["H", 0.6667, 0.1667, 0.2638], ["H", 0.8333, 0.5, 0.2638], ["H", 0.0, 0.8333, 0.2638], ["H", 0.0, 0.3333, 0.2638], ["O", 0.5974, 0.4909, 0.7175], ["O", 0.371, 0.9681, 0.821], ["Al", 0.8598, 0.1653, 0.6867], ["O", 0.0337, 0.7953, 0.9167], ["Sc", 0.7811, 0.0205, 0.9395], ["O", 0.2975, 0.058, 0.7621], ["O", 0.2042, 0.3812, 0.8538], ["Al", 0.2866, 0.2046, 0.774], ["O", 0.4764, 0.6761, 0.6984], ["O", 0.6111, 0.0789, 0.8516], ["Sc", 0.4814, 0.6508, 0.9334], ["O", 0.8489, 0.2249, 0.8235], ["O", 0.4128, 0.726, 0.8977], ["O", 0.1844, 0.3389, 0.6504], ["Al", 0.1985, 0.8008, 0.821], ["O", 0.0752, 0.4311, 0.7981], ["O", 0.1774, 0.4968, 0.7004], ["Sc", 0.4087, 0.753, 0.7341], ["O", 0.2959, 0.4601, 0.9181], ["Al", 0.2569, 0.5621, 0.7912], ["Al", 0.8682, 0.6605, 0.7976], ["O", 0.1648, 0.6944, 0.8537], ["O", 0.2014, 0.2105, 0.8075], ["Sc", 0.9155, 0.5722, 0.9344], ["Al", 0.459, 0.915, 0.7935], ["O", 0.8663, 0.5192, 0.8164], ["Al", 0.8816, 0.3768, 0.8015], ["O", 0.0858, 0.53, 0.9111], ["O", 0.3197, 0.3637, 0.6984], ["Al", 0.0093, 0.5033, 0.6931], ["O", 0.6454, 0.6651, 0.9071], ["O", 0.844, 0.6566, 0.9636], ["O", 0.9534, 0.9053, 0.7489], ["O", 0.9944, 0.9871, 0.651], ["Al", 0.8392, 0.8243, 0.6657], ["O", 0.018, 0.5006, 0.965], ["O", 0.8873, 0.9625, 0.9089], ["Al", 0.3181, 0.9705, 0.6721], ["O", 0.1752, 0.8484, 0.6506], ["O", 0.8518, 0.0887, 0.7575], ["Sc", 0.1752, 0.1643, 0.6765], ["O", 0.3385, 0.1631, 0.6502], ["O", 0.648, 0.8301, 0.9617], ["O", 0.7588, 0.7402, 0.8047], ["Al", 0.3339, 0.3192, 0.9359], ["O", 0.9109, 0.0263, 0.8286], ["Al", 0.2727, 0.1025, 0.8817], ["O", 0.4728, 0.4866, 0.9621], ["O", 0.3515, 0.6657, 0.6505], ["Sc", 0.7632, 0.8847, 0.7734], ["O", 0.8386, 0.1604, 0.6494], ["Sc", 0.6308, 0.398, 0.755], ["Sc", 0.5174, 0.3481, 0.6819], ["Al", 0.0405, 0.9644, 0.926], ["O", 0.6169, 0.9085, 0.806], ["O", 0.0397, 0.8118, 0.8114], ["O", 0.1982, 0.1334, 0.914], ["Sc", 0.0549, 0.2552, 0.824], ["O", 0.5991, 0.7555, 0.7482], ["O", 0.4849, 0.0139, 0.9638], ["Al", 0.2275, 0.4035, 0.7273], ["O", 0.4806, 0.4902, 0.6522], ["O", 0.3947, 0.2174, 0.8525], ["O", 0.9956, 0.991, 0.9626], ["Al", 0.162, 0.485, 0.9433], ["O", 0.8334, 0.6769, 0.6494], ["O", 0.9965, 0.1287, 0.7011], ["O", 0.1303, 0.9618, 0.8616], ["O", 0.8499, 0.1818, 0.9653], ["Al", 0.9877, 0.9166, 0.8363], ["O", 0.2987, 0.5486, 0.7536], ["Al", 0.3241, 0.5074, 0.6719], ["O", 0.49, 0.3403, 0.9121], ["Sc", 0.2305, 0.5532, 0.88], ["O", 0.3997, 0.038, 0.8881], ["O", 0.5608, 0.5216, 0.855], ["O", 0.7584, 0.3134, 0.7708], ["Sc", 0.5394, 0.8737, 0.6743], ["O", 0.3149, 0.6443, 0.9628], ["Al", 0.9976, 0.0851, 0.7391], ["O", 0.477, 0.9952, 0.6503], ["Al", 0.6215, 0.4972, 0.8914], ["O", 0.6469, 0.3372, 0.6525], ["Al", 0.3886, 0.045, 0.7311], ["O", 0.3787, 0.8925, 0.7038], ["O", 0.8598, 0.7731, 0.8603], ["Al", 0.9162, 0.7317, 0.7292], ["O", 0.0011, 0.4988, 0.6535], ["Sc", 0.3806, 0.3762, 0.8294], ["O", 0.4633, 0.3531, 0.7832], ["O", 0.1693, 0.2395, 0.7488], ["Al", 0.6185, 0.6637, 0.7168], ["Al", 0.4625, 0.1003, 0.849], ["O", 0.4948, 0.965, 0.7558], ["O", 0.6706, 0.8778, 0.8633], ["Al", 0.7683, 0.8187, 0.8866], ["Sc", 0.7187, 0.1669, 0.7379], ["O", 0.9982, 0.6447, 0.712], ["O", 0.3993, 0.5767, 0.8143], ["O", 0.8046, 0.5286, 0.8953], ["O", 0.6879, 0.8386, 0.6505], ["Sc", 0.9972, 0.7041, 0.8755], ["O", 0.8167, 0.6142, 0.7597], ["O", 0.281, 0.0667, 0.7005], ["O", 0.6518, 0.0675, 0.9167], ["O", 0.8001, 0.7677, 0.7033], ["Sc", 0.5225, 0.9346, 0.8872], ["Sc", 0.5962, 0.6998, 0.8319], ["O", 0.1657, 0.3351, 0.9634], ["O", 0.6772, 0.332, 0.9619], ["O", 0.2852, 0.7429, 0.7924], ["O", 0.556, 0.2178, 0.7252], ["Sc", 0.5338, 0.1753, 0.9354], ["Al", 0.7401, 0.0385, 0.8345], ["O", 0.6914, 0.025, 0.7013], ["O", 0.8799, 0.3169, 0.7073], ["O", 0.3509, 0.188, 0.962]]}, "definitions": "The barrier for holes is the channel's valence edge less the insulator's, and that for electrons is the insulator's conduction edge less the channel's. By our own rule, the glass's valence edge passes over one filled level for every 20 anions, which in oxides usually puts it 0.2 to 0.7 eV under the highest, and with nitrogen can put it further. Its conduction edge passes over up to as many empty levels that are spread over fewer than ten atoms.", "run_times": ["r²SCAN and HSE06 on the channel's crystal (8 atoms): 8 s on 16 vCPUs (Intel Xeon).", "melt, quench and vibrations of the glass with PET-MAD, 6 runs (120 atoms): 1,468 to 2,858 s each on 4 vCPUs (AMD EPYC, Intel Xeon).", "r²SCAN relaxation of the glass in the DFT code, 6 runs (120 atoms): 139 to 681 s each on 16 vCPUs (AMD EPYC).", "levels of the glass in the DFT code, once with HSE06 and twice with dielectric-dependent PBE0, 6 runs (120 atoms): 236 to 462 s each on 16 vCPUs (AMD EPYC, Intel Xeon).", "melt and quench of the insulator on the channel with PET-MAD, 10 runs (285 atoms): 1,368 to 2,111 s each on 16 vCPUs (AMD EPYC).", "r²SCAN relaxation of the stack in the DFT code, 10 runs (381 atoms): 144 to 505 s each on 16 vCPUs (AMD EPYC, Intel Xeon)."]}